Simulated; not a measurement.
{"material": "amorphous Sn₅₉Al₂₅Ga₁₆ oxide", "family": "amorphous oxide semiconductors", "design": {"base": "Sn", "second": "Ga", "second_percent": 16, "third": "Al", "third_percent": 25, "fourth": null, "fourth_percent": 0}, "nominal_atomic_percent": {"Al": 8.94, "Ga": 5.72, "O": 64.22, "Sn": 21.11}, "method": "One cell of this glass, which learned potentials quenched from the melt and DFT then relaxed. One cell's values scatter about the glass's. Springs kept the hot anions from pairing. So fast a quench leaves more disorder than a real glass has, and the composition may really crystallise or unmix. VASP then calculated the cells in r²SCAN+rVV10 at one k-point, without spin. A cell counts as relaxed if no force is over 0.15 eV/Å. A learned potential proposes how the ions follow a strain or a field, and directions in which it slides are pinned. That can leave one cell's modulus a fifth too high. The moduli are Voigt's averages, an upper bound. Neighbours are counted within 1.32 times the cation's usual distance to its three nearest anions, and their means are over the cations. The mean bond length averages each kind of bond's median. The formation energy is from the elements' crystals and molecules, whose runs had their own cutoff and k-meshes, with no correction. The electrons' responses are plain r²SCAN's. ε∞ is from our DFT code, by perturbation theory on a 3×3×3 mesh, with the cells as VASP had relaxed them. The ions' part of κ is VASP's, with Born charges from a finite field at one k-point. The spectrum is VASP's, of independent electrons on a 3×3×3 mesh, with the empty bands raised by HSE06's shift. Tauc's line is fitted where α is 30,000 to 200,000 per cm, and no gap is given where it ends well below the cells' lowest transitions. The index is at 633 nm, from our DFT code's ε∞, with that spectrum's dispersion.", "check_against_measurements": {"summary": "Against measurements on dense films and bulk glasses of oxides and oxynitrides, this method's mean error, and its root-mean-square error in a change, were: density 1% low and 5% (45 cases); Young's modulus 18% low and 21% (29 cases); index 1% high and 3% (34 cases); dielectric constant κ 3% low and 37% (76 cases); Tauc gap 13% low and 23% (31 cases, and 1 with no value). Over amorphous materials of all sorts, they were 1% high and 2% for 50 bond lengths, and 1% high and 13% for 53 coordination numbers. No formation energy or thermal conductivity was compared. Those cases had ε∞ from VASP's finite field at one k-point, so the index and κ with our DFT code's ε∞ haven't been compared with measurements.", "properties": {"density": {"bar": "met", "least_change_taken_as_resolved": "12%"}, "Young's modulus": {"bar": "missed, with an error in a change of 21% (23% among films), against a bar of 11% and 64% for predicting no change", "least_change_taken_as_resolved": "26%"}, "refractive index": {"bar": "missed, with an error in a change of 4.1% among films, against a bar of 3.5% and 19% for predicting no change", "least_change_taken_as_resolved": "7%"}, "dielectric constant κ": {"bar": "missed, with an error in a change of 37% (45% among films), against a bar of 15% and 90% for predicting no change", "least_change_taken_as_resolved": "57%"}, "mean bond length": {"bar": "missed, with an error in a change of 2.7% among films, against a bar of 2% and 22% for predicting no change", "least_change_taken_as_resolved": "4%"}, "mean coordination number": {"bar": "missed, with an error in a change of 13% (15% among films), against a bar of 10% and 69% for predicting no change", "least_change_taken_as_resolved": "17%"}}}, "atoms_in_the_cell": {"Al": 8, "Ga": 6, "O": 63, "Sn": 21}, "density_g_per_cm3": 6.058, "youngs_modulus_gpa": 159.407, "mean_coordination": 5.486, "mean_bond_length_angstrom": 1.997, "formation_energy_ev_per_atom": -2.097, "static_dielectric_constant": 14.81, "refractive_index": 2.054, "bulk_modulus_gpa": 137.885, "shear_modulus_gpa": 60.967, "electronic_dielectric_constant": 4.057, "hse06_gap_between_levels_at_gamma_ev": 2.812, "failures": [], "structure_from_the_learned_potential": {"cubic_cell_side_angstrom": 10.433, "positions_angstrom": {"Al": [[9.019, 6.493, 3.254], [8.52, 7.897, 7.312], [7.176, 4.184, 1.833], [7.314, 10.115, 9.437], [2.507, 1.183, 9.287], [6.466, 8.453, 3.538], [6.137, 10.186, 6.132], [1.299, 4.807, 3.031]], "Ga": [[0.297, 0.037, 1.323], [3.609, 1.951, 6.334], [4.597, 8.847, 0.692], [3.661, 9.295, 8.442], [5.711, 1.862, 8.839], [2.366, 8.309, 2.286]], "O": [[5.481, 3.856, 2.461], [5.955, 8.69, 9.732], [2.582, 0.396, 5.365], [3.662, 9.622, 2.178], [5.161, 1.242, 5.574], [0.485, 3.394, 3.666], [7.573, 0.934, 5.517], [5.39, 6.056, 6.505], [1.304, 5.744, 9.955], [5.336, 9.146, 4.656], [6.886, 3.177, 8.068], [4.613, 9.394, 6.933], [1.563, 0.766, 2.425], [6.422, 6.069, 9.254], [3.655, 10.143, 10.054], [7.1, 3.8, 5.015], [3.537, 7.482, 8.856], [6.36, 1.054, 10.373], [5.963, 8.336, 1.879], [8.765, 1.143, 9.092], [9.301, 1.192, 1.475], [9.92, 1.136, 4.209], [3.141, 2.141, 0.309], [1.658, 2.87, 8.818], [8.834, 6.454, 9.848], [9.416, 3.124, 6.167], [9.412, 5.809, 4.896], [1.832, 5.478, 4.629], [9.876, 8.288, 4.193], [2.14, 8.188, 4.061], [4.101, 4.812, 10.182], [7.514, 2.425, 2.869], [6.607, 0.443, 7.861], [0.739, 0.654, 10.021], [9.827, 0.383, 6.792], [1.856, 2.678, 6.038], [9.59, 3.694, 8.664], [6.437, 5.806, 1.332], [7.996, 9.582, 0.59], [2.438, 7.519, 6.384], [5.463, 1.069, 2.602], [2.698, 4.642, 1.986], [7.568, 8.831, 6.127], [10.25, 8.136, 6.893], [3.067, 5.167, 7.499], [3.987, 1.782, 8.188], [0.515, 3.517, 0.93], [8.557, 8.998, 8.664], [8.778, 7.382, 1.741], [7.677, 9.771, 3.396], [0.529, 5.646, 7.083], [0.775, 8.701, 1.453], [7.299, 6.955, 3.965], [0.383, 6.185, 2.458], [8.086, 6.156, 7.254], [4.518, 6.24, 3.848], [0.741, 8.139, 9.37], [4.37, 3.597, 5.541], [7.916, 3.665, 0.267], [3.316, 2.321, 3.543], [3.51, 7.277, 1.208], [2.069, 10.28, 8.027], [8.515, 4.749, 2.834]], "Sn": [[7.214, 5.727, 5.511], [8.265, 1.763, 7.212], [1.44, 1.673, 4.247], [4.674, 5.838, 8.506], [7.948, 4.833, 8.955], [8.993, 9.933, 4.984], [9.624, 2.478, 10.367], [7.248, 7.521, 0.456], [0.615, 7.048, 5.309], [0.654, 3.683, 7.247], [2.247, 3.998, 0.07], [1.711, 6.771, 8.233], [3.672, 5.453, 5.472], [8.958, 3.167, 4.118], [5.5, 2.606, 4.08], [3.449, 9.052, 5.29], [3.551, 1.146, 1.957], [7.33, 0.615, 1.839], [10.431, 6.984, 0.584], [4.497, 5.602, 1.919], [0.074, 9.81, 8.39]]}}, "structure_relaxed_by_dft": {"cubic_cell_side_angstrom": 10.426, "positions_angstrom": {"Al": [[9.016, 6.504, 3.254], [8.515, 7.893, 7.307], [7.174, 4.177, 1.834], [7.31, 10.113, 9.426], [2.504, 1.185, 9.278], [6.46, 8.441, 3.535], [6.133, 10.18, 6.125], [1.302, 4.799, 3.028]], "Ga": [[0.282, 0.035, 1.322], [3.601, 1.962, 6.331], [4.582, 8.835, 0.702], [3.683, 9.291, 8.449], [5.703, 1.869, 8.837], [2.348, 8.287, 2.298]], "O": [[5.482, 3.867, 2.477], [5.948, 8.696, 9.721], [2.572, 0.385, 5.358], [3.655, 9.601, 2.212], [5.153, 1.242, 5.572], [0.486, 3.388, 3.66], [7.564, 0.932, 5.502], [5.391, 6.06, 6.503], [1.315, 5.736, 9.954], [5.334, 9.148, 4.647], [6.874, 3.194, 8.056], [4.62, 9.387, 6.926], [1.558, 0.76, 2.419], [6.425, 6.08, 9.244], [3.653, 10.148, 10.068], [7.097, 3.799, 5.019], [3.553, 7.471, 8.86], [6.361, 1.055, 10.37], [5.959, 8.321, 1.876], [8.757, 1.146, 9.077], [9.284, 1.202, 1.476], [9.915, 1.127, 4.197], [3.136, 2.137, 0.311], [1.653, 2.862, 8.808], [8.837, 6.441, 9.838], [9.411, 3.127, 6.16], [9.406, 5.792, 4.893], [1.827, 5.467, 4.628], [9.846, 8.254, 4.183], [2.107, 8.188, 4.078], [4.112, 4.795, 10.168], [7.511, 2.433, 2.866], [6.602, 0.45, 7.855], [0.733, 0.659, 10.008], [9.82, 0.386, 6.782], [1.846, 2.679, 6.031], [9.589, 3.7, 8.658], [6.436, 5.799, 1.33], [7.99, 9.579, 0.589], [2.459, 7.497, 6.384], [5.457, 1.069, 2.594], [2.702, 4.633, 1.989], [7.559, 8.828, 6.124], [10.24, 8.145, 6.869], [3.064, 5.149, 7.505], [3.977, 1.774, 8.184], [0.517, 3.515, 0.931], [8.555, 8.992, 8.661], [8.773, 7.376, 1.733], [7.674, 9.756, 3.387], [0.532, 5.656, 7.085], [0.769, 8.693, 1.44], [7.292, 6.946, 3.963], [0.396, 6.186, 2.456], [8.088, 6.152, 7.252], [4.499, 6.266, 3.847], [0.732, 8.125, 9.351], [4.36, 3.61, 5.53], [7.912, 3.664, 0.265], [3.314, 2.312, 3.536], [3.498, 7.263, 1.206], [2.075, 10.263, 8.029], [8.519, 4.753, 2.823]], "Sn": [[7.215, 5.724, 5.512], [8.256, 1.768, 7.197], [1.439, 1.668, 4.242], [4.679, 5.822, 8.499], [7.943, 4.83, 8.951], [8.991, 9.919, 4.974], [9.621, 2.478, 10.357], [7.242, 7.514, 0.449], [0.617, 7.035, 5.307], [0.655, 3.692, 7.242], [2.255, 3.989, 0.072], [1.73, 6.765, 8.238], [3.665, 5.469, 5.475], [8.954, 3.177, 4.114], [5.49, 2.6, 4.081], [3.449, 9.041, 5.285], [3.542, 1.129, 1.954], [7.318, 0.617, 1.841], [0.001, 6.973, 0.579], [4.498, 5.6, 1.926], [0.078, 9.806, 8.381]]}}, "run_times": ["melt and quench on the learned potential PET-MAD-S 1.6, 6 runs (98 to 103 atoms): 4,586 to 11,640 s each on 4 vCPUs (AMD EPYC, Intel Xeon).", "r²SCAN response to a field in our DFT code, 4 runs (98 to 103 atoms): 24 to 26 s each on one H100."]}